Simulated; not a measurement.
{"formula": "CuZnSi4O10", "space_group": "P4/ncc", "property": "magnetic ground state among collinear orders", "method": {"name": "r²SCAN+U (U = 3 eV on Cu)", "program": "dft", "known_error": "It can choose the wrong order, or give one to a crystal that really has none, and on three antiferromagnets of divalent Cu in our tests, r²SCAN with a U made the strongest coupling 1.3 to 1.9 times the measured one. Its competing phases and elements may have used any of our builds. Put on one zero, their energies agreed within 0.13 meV per atom in nine of ten, but about one magnetic run in fifty ended in another state."}, "notes": ["The moments are spins alone, and a site's is that within a sphere whose radius is about 0.4 of its atom's shortest bond.", "A label such as O3 counts that element's sites, in the structure's order.", "In our tests on ten oxides and oxychlorides of divalent Cu, the gap in r²SCAN with a U missed measured ones by 0.4 eV on average, and was from 1.0 too narrow to 0.4 too wide."], "caution": "Some of these results are doubtful; see the notes after them.", "structure": {"origin_choice": 2, "cell": {"a": 7.156, "c": 14.714}, "sites": [["Cu", "4c", 0.25, 0.25, 0.0692], ["Zn", "4b", 0.75, 0.25, 0], ["Si", "16g", 0.0115, 0.5862, 0.1438], ["O", "8f", 0.5574, 0.4426, 0.25], ["O", "16g", 0.0018, 0.6918, 0.6239], ["O", "16g", 0.0129, 0.6686, 0.4257]], "relaxed_in": "r²SCAN+U (U = 3 eV on Cu)", "starting_structure": "a calculated one from the Alexandria database"}, "values": {"magnetic_order": "antiferromagnetic", "kind_of_order_is_decided_in_this_method": false, "net_moment_μB_per_formula_unit": 0.0, "site_moments_μB": {"Cu": [0.73, -0.73], "O3": [0.05, -0.05]}, "list_of_orders": [{"order": "the ground state's order (spins opposed in all of the Cu–Cu pairs at 5.45 Å, none at 7.16 Å and 2/3 at 7.35 Å)", "energy_meV_per_magnetic_atom": -0.4}, {"order": "spins opposed in all of the Cu–Cu pairs at 5.45 Å, none at 7.16 Å and 1/3 at 7.35 Å", "energy_meV_per_magnetic_atom": -0.4}, {"order": "spins opposed in half of the Cu–Cu pairs at 5.45 Å, none at 7.16 Å and half at 7.35 Å", "energy_meV_per_magnetic_atom": -0.2}, {"order": "spins opposed in half of the Cu–Cu pairs at 5.45 Å, half at 7.16 Å and half at 7.35 Å", "energy_meV_per_magnetic_atom": -0.2}, {"order": "parallel spins", "energy_meV_per_magnetic_atom": 0}]}, "ground_state": {"method": "r²SCAN+U", "program": "dft", "energy_above_hull_meV_per_atom": 66}, "notes_on_the_results": {"notes": ["By their coarse meshes of k-points, the list's energies can be several meV off.", "The lowest orders that were compared lie within 1 meV per magnetic atom of each other, so in this method the crystal would order only below about 10 K, if at all, unless other pairs of spins couple more strongly.", "The magnetic order is undecided, since the lowest states are too close to rank with confidence. One of them has a net moment of 0.5 μB per formula unit, and the values are for another. Spins are opposed in all of the Cu–Cu pairs at 5.45 Å and in none at 7.16 Å. The spins form alternating (100) layers, 3.6 Å apart.", "This is the lowest state found from 13 collinear starts. The list's distances and energies, per Cu, are from rougher runs with fewer k-points, on the structure relaxed from parallel spins. With the full k-points, and relaxed only where that promised a gain, this state lies 0.4 meV per Cu below parallel spins. Relaxing this order promised next to no gain, so its structure is the one to which the parallel start relaxed. The gap depends on the order: in r²SCAN+U and on the same k-points, another state, with a net moment of 0.5 μB per formula unit, has a gap that is 0.22 eV narrower. The list leaves out further states, from −0.2 up.", "The electrons with a U may settle in several states, and this is the lowest that a search found in this cell."]}}